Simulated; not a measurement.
{"material": "amorphous Hf₁₈Ti₇Te₇₅ oxide", "family": "optical oxide films and glasses", "design": {"base": "Te", "second": "Ti", "second_percent": 7, "third": "Hf", "third_percent": 18, "fourth": null, "fourth_percent": 0}, "nominal_atomic_percent": {"Hf": 6.0, "O": 66.67, "Te": 25.0, "Ti": 2.33}, "method": "One cell of this glass, which learned potentials quenched from the melt and DFT then relaxed. One cell's values scatter about the glass's. Springs kept the hot anions from pairing. So fast a quench leaves more disorder than a real glass has, and the composition may really crystallise or unmix. VASP then calculated the cells in r²SCAN+rVV10 at one k-point, without spin. A learned potential proposes how the ions follow a strain or a field, and directions in which it slides are pinned. That can leave one cell's modulus a fifth too high. The moduli are Voigt's averages, an upper bound. Neighbours are counted within 1.32 times the cation's usual distance to its three nearest anions, and their means are over the cations. The mean bond length averages each kind of bond's median. The formation energy is from the elements' crystals and molecules, with no correction. The electrons' responses are plain r²SCAN's. The spectrum is of independent electrons on a finer mesh, with the empty bands raised by HSE06's shift. Tauc's line is fitted where α is 30,000 to 200,000 per cm, and no gap is given where it ends well below the cells' lowest transitions. The index is at 633 nm, from ε∞ in a finite field, with that spectrum's dispersion.", "check_against_measurements": {"summary": "Against measurements on dense films and bulk glasses of oxides and oxynitrides, this method's mean error, and its root-mean-square error in a change, were: density 1% low and 5% (45 cases); Young's modulus 18% low and 21% (29 cases); index 1% high and 3% (34 cases); dielectric constant κ 3% low and 37% (76 cases); Tauc gap 13% low and 23% (31 cases, and 1 with no value). Over amorphous materials of all sorts, they were 1% high and 2% for 50 bond lengths, and 1% high and 13% for 53 coordination numbers. No formation energy or thermal conductivity was compared.", "properties": {"density": {"bar": "met", "least_change_taken_as_resolved": "12%"}, "Young's modulus": {"bar": "missed, with an error in a change of 21% (23% among films), against a bar of 11% and 64% for predicting no change", "least_change_taken_as_resolved": "26%"}, "refractive index": {"bar": "missed, with an error in a change of 4.1% among films, against a bar of 3.5% and 19% for predicting no change", "least_change_taken_as_resolved": "7%"}, "dielectric constant κ": {"bar": "missed, with an error in a change of 37% (45% among films), against a bar of 15% and 90% for predicting no change", "least_change_taken_as_resolved": "57%"}, "Tauc gap": {"bar": "missed, with an error in a change of 23%, against a bar of 9% and 39% for predicting no change", "least_change_taken_as_resolved": "26%"}, "mean bond length": {"bar": "missed, with an error in a change of 2.7% among films, against a bar of 2% and 22% for predicting no change", "least_change_taken_as_resolved": "4%"}, "mean coordination number": {"bar": "missed, with an error in a change of 13% (15% among films), against a bar of 10% and 69% for predicting no change", "least_change_taken_as_resolved": "17%"}}}, "atoms_in_the_cell": {"Hf": 6, "O": 66, "Te": 25, "Ti": 2}, "density_g_per_cm3": 6.067, "youngs_modulus_gpa": 64.48, "mean_coordination": 4.485, "mean_bond_length_angstrom": 1.987, "formation_energy_ev_per_atom": -1.73, "static_dielectric_constant": 21.289, "refractive_index": 2.155, "tauc_gap_ev": 3.622, "bulk_modulus_gpa": 36.882, "shear_modulus_gpa": 26.675, "electronic_dielectric_constant": 4.405, "hse06_gap_between_levels_at_gamma_ev": 4.032, "failures": [], "structure_from_the_learned_potential": {"cubic_cell_side_angstrom": 11.233, "positions_angstrom": {"Hf": [[10.563, 0.044, 8.608], [1.328, 0.016, 2.846], [6.515, 0.339, 4.641], [0.706, 5.595, 5.893], [7.073, 5.794, 2.494], [3.668, 6.763, 8.006]], "O": [[8.667, 4.249, 2.892], [8.361, 0.076, 10.964], [3.164, 8.489, 6.981], [8.568, 6.139, 1.064], [11.172, 3.084, 3.554], [3.524, 3.429, 0.262], [4.787, 0.646, 3.601], [4.307, 8.073, 9.399], [8.984, 1.153, 7.831], [8.275, 3.776, 7.33], [0.404, 0.964, 1.288], [4.558, 3.361, 2.777], [4.985, 5.95, 2.814], [10.794, 7.789, 3.65], [6.554, 7.779, 1.77], [7.277, 1.961, 3.493], [0.046, 7.072, 0.912], [10.629, 10.663, 6.441], [0.756, 1.194, 7.769], [6.741, 0.05, 8.697], [0.585, 3.71, 0.882], [6.64, 4.665, 4.385], [4.607, 5.637, 0.234], [1.15, 1.045, 4.724], [2.882, 11.108, 7.442], [5.088, 6.581, 6.302], [0.763, 3.587, 6.123], [8.45, 11.016, 5.024], [10.624, 10.924, 3.609], [6.699, 9.27, 10.329], [10.548, 1.486, 10.135], [4.645, 1.383, 8.127], [2.767, 5.537, 6.451], [9.347, 9.468, 8.394], [3.083, 2.272, 6.065], [5.494, 10.756, 6.154], [4.376, 8.587, 0.645], [6.933, 1.82, 6.069], [10.161, 5.29, 4.889], [8.117, 6.944, 3.772], [8.946, 8.284, 5.818], [2.123, 0.838, 10.403], [6.667, 4.221, 1.095], [6.131, 10.586, 1.419], [1.729, 6.901, 8.889], [8.186, 3.558, 10.071], [6.39, 1.802, 11.169], [1.909, 9.441, 3.754], [0.591, 7.716, 6.505], [0.599, 9.646, 1.584], [3.362, 4.974, 9.147], [10.56, 5.471, 10.301], [8.476, 5.889, 8.842], [0.875, 9.568, 8.28], [10.796, 5.691, 7.614], [1.313, 5.499, 3.929], [5.705, 5.937, 8.79], [6.75, 9.616, 3.833], [9.142, 8.877, 1.209], [2.512, 1.733, 2.64], [4.574, 11.061, 10.425], [3.068, 10.799, 1.53], [5.368, 4.035, 6.972], [10.754, 10.102, 10.414], [1.098, 3.481, 9.652], [7.054, 7.946, 7.826]], "Te": [[4.277, 1.515, 2.006], [5.667, 7.728, 10.695], [2.58, 1.84, 7.873], [4.933, 10.728, 7.97], [4.736, 4.189, 10.133], [8.033, 9.454, 7.092], [0.065, 7.618, 8.369], [7.036, 6.014, 7.423], [5.388, 9.131, 2.44], [1.151, 4.97, 10.787], [3.734, 4.862, 1.889], [8.031, 3.37, 4.531], [9.644, 4.328, 8.722], [1.111, 8.095, 2.581], [1.752, 9.641, 6.521], [7.843, 2.847, 0.566], [8.889, 8.637, 3.881], [2.905, 10.353, 10.917], [9.917, 10.671, 0.761], [10.748, 4.901, 3.115], [1.759, 2.874, 4.64], [4.498, 4.872, 5.58], [10.162, 0.698, 5.143], [9.584, 7.326, 0.071], [7.291, 2.038, 7.93]], "Ti": [[0.733, 1.991, 11.032], [6.568, 11.047, 10.845]]}}, "structure_relaxed_by_dft": {"cubic_cell_side_angstrom": 11.399, "positions_angstrom": {"Hf": [[10.643, 0.058, 8.706], [1.274, 0.012, 2.876], [6.632, 0.389, 4.752], [0.691, 5.658, 5.985], [7.227, 5.877, 2.51], [3.494, 7.008, 8.091]], "O": [[8.849, 4.314, 2.993], [8.457, 11.376, 11.058], [3.086, 8.726, 7.106], [8.716, 6.27, 1.106], [11.314, 3.178, 3.643], [3.584, 3.637, 0.197], [5.029, 0.8, 3.56], [4.579, 7.996, 9.414], [9.107, 1.264, 8.043], [8.349, 3.902, 7.607], [0.452, 0.981, 1.312], [4.491, 3.464, 2.728], [5.176, 6.003, 2.661], [10.886, 7.95, 3.696], [6.738, 7.941, 1.872], [7.518, 1.998, 3.678], [0.007, 7.181, 0.965], [10.821, 10.926, 6.507], [0.714, 1.215, 7.972], [6.779, 0.114, 8.717], [0.651, 3.701, 0.913], [6.747, 4.743, 4.372], [4.883, 5.688, 0.094], [1.01, 1.095, 4.72], [2.815, 11.266, 7.597], [5.098, 6.678, 6.692], [0.796, 3.639, 6.204], [8.526, 11.094, 5.231], [10.694, 11.067, 3.645], [6.699, 9.494, 10.34], [10.701, 1.442, 10.342], [4.604, 1.407, 8.198], [2.744, 5.682, 6.542], [9.375, 9.731, 8.395], [2.977, 2.13, 6.105], [5.48, 10.998, 6.203], [4.554, 8.672, 0.558], [7.079, 1.822, 6.248], [10.309, 5.379, 4.987], [8.263, 7.019, 3.851], [9.057, 8.386, 5.914], [2.167, 0.861, 10.587], [6.878, 4.234, 1.171], [6.256, 10.71, 1.365], [1.658, 7.153, 9.069], [8.439, 3.646, 10.296], [6.585, 1.834, 11.319], [1.821, 9.611, 3.781], [0.575, 7.775, 6.584], [0.548, 9.79, 1.595], [3.487, 5.201, 9.207], [10.749, 5.418, 10.513], [8.842, 5.956, 8.952], [0.748, 9.708, 8.323], [11.117, 5.712, 7.814], [1.284, 5.597, 4.017], [6.216, 5.662, 9.216], [6.778, 9.872, 3.853], [9.292, 9.014, 1.121], [2.602, 1.622, 2.839], [4.638, 11.298, 10.584], [3.075, 10.951, 1.513], [5.286, 4.037, 7.021], [10.866, 10.238, 10.484], [1.149, 3.476, 9.831], [7.373, 7.868, 8.109]], "Te": [[4.302, 1.614, 2.05], [5.852, 7.869, 10.803], [2.537, 1.85, 7.937], [4.975, 10.963, 8.023], [4.835, 4.302, 10.104], [8.015, 9.425, 7.202], [11.388, 7.688, 8.41], [7.312, 5.902, 7.714], [5.542, 9.283, 2.438], [1.175, 4.942, 10.984], [3.876, 5.007, 1.723], [8.161, 3.512, 4.623], [9.877, 4.316, 8.938], [1.046, 8.268, 2.616], [1.674, 9.882, 6.641], [8.016, 2.876, 0.581], [9.022, 8.703, 3.972], [2.98, 10.579, 11.071], [10.021, 10.794, 0.654], [10.915, 4.985, 3.218], [1.731, 2.88, 4.716], [4.527, 5.103, 5.754], [10.215, 0.674, 5.169], [9.752, 7.407, 0.085], [7.375, 2.034, 8.093]], "Ti": [[0.741, 1.966, 11.21], [6.632, 11.215, 11.008]]}}, "run_times": ["melt and quench on the learned potential PET-MAD-S 1.6, 6 runs (99 to 102 atoms): 8,235 to 8,719 s each on 4 vCPUs (AMD EPYC).", "r²SCAN+rVV10 relaxation in VASP, 6 runs (99 to 102 atoms): 413 to 1,241 s each on 16 vCPUs (AMD EPYC, Intel Xeon).", "r²SCAN response to a field in VASP, 4 runs (99 to 102 atoms): 848 to 2,284 s each on 16 vCPUs (AMD EPYC, Intel Xeon).", "r²SCAN+rVV10 force constants in VASP, 4 runs (99 to 102 atoms): 560 to 767 s each on 16 vCPUs (AMD EPYC).", "r²SCAN+rVV10 elastic constants in VASP, 6 runs (99 to 102 atoms): 886 to 2,101 s each on 16 vCPUs (AMD EPYC, Intel Xeon).", "HSE06 levels in VASP, 4 runs (99 to 102 atoms): 251 to 282 s each on 16 vCPUs (AMD EPYC, Intel Xeon).", "r²SCAN optical spectrum in VASP, 4 runs (99 to 102 atoms): 732 to 1,083 s each on 16 vCPUs (AMD EPYC, Intel Xeon)."]}